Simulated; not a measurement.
{"formula": "CsLaMgTe3", "space_group": "Cmcm", "property": "electric field gradients and quadrupole couplings", "method": {"name": "r²SCAN+rVV10", "program": "dft", "known_error": "In our tests on 74 crystals, 83 quadrupole couplings of various elements lay typically 10% from the measured ones, and within 25% four times in five, though small ones can be far off."}, "notes": ["The gradients are for atoms at rest. Vzz is the tensor's principal value of largest size. A coupling is the size of eQVzz/h, for the isotope's tabulated quadrupole moment Q (Stone, IAEA, INDC(NDS)-0833, 2021). A site's number counts its element's sites in the structure's order.", "Spin–orbit coupling is left out, which can move the gradients at and beside Te. In our tests it moved some heavy elements' by next to nothing, and Bi's in Bi₂Se₃ by over half.", "The remaining notes are on the crystal's structure and ground state.", "The gap in r²SCAN+rVV10 is typically 20 to 30% too narrow, by our tests.", "With spin–orbit coupling a gap in r²SCAN+rVV10 is usually too narrow, so it needn't be nearer the real one than the gap without."], "structure": {"cell": {"a": 4.676, "b": 16.559, "c": 12.324}, "sites": [["Cs", "4c", 0, 0.2568, 0.25], ["La", "4a", 0, 0, 0], ["Mg", "4c", 0, 0.5396, 0.25], ["Te", "4c", 0, 0.9402, 0.25], ["Te", "8f", 0, 0.3723, 0.5592]], "relaxed_in": "r²SCAN+rVV10", "starting_structure": "a calculated one from the Alexandria database"}, "values": {"sites": {"Cs": {"Vzz_1e21_V_per_m2": 1.43, "asymmetry": 0.21, "isotope": "133Cs", "quadrupole_coupling_size_MHz": 0.118, "highest_NQR_line_MHz": 0.025}, "La": {"Vzz_1e21_V_per_m2": 4.94, "asymmetry": 0.28, "Vzz_axis": "towards a neighbouring Te", "isotope": "139La", "quadrupole_coupling_size_MHz": 24.6, "highest_NQR_line_MHz": 5.23}, "Mg": {"Vzz_1e21_V_per_m2": -1.05, "asymmetry": 0.0, "isotope": "25Mg", "quadrupole_coupling_size_MHz": 5.03, "highest_NQR_line_MHz": 1.51}, "Te1": {"Vzz_1e21_V_per_m2": 10.2, "asymmetry": 0.59}, "Te2": {"Vzz_1e21_V_per_m2": 13.3, "asymmetry": 0.06}}}, "ground_state": {"method": "r²SCAN+rVV10", "program": "dft", "energy_above_hull_meV_per_atom": 8, "magnetic_order": "none"}, "run_times": {"this_property": ["r²SCAN+rVV10 single point with electric field gradients (12 atoms, 96 k-points): 68 s on 4 vCPUs (Intel Xeon)."]}}